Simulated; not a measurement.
{"formula": "MgCd2Te3", "space_group": "Cc", "property": "point defect", "of": {"defect": "Te on Cd's site", "site": ["Cd", "4a", 0.0013, 0.4166, 0.0012]}, "method": {"name": "r²SCAN+rVV10 supercell at one k-point, searched from several starting structures in PBEsol, corrected for its size, and set against HSE06's band edges", "program": "VASP 6.6.1, with our DFT code for the band edges and the permittivity, and pydefect 0.10.1 for the correction", "known_error": "This sort of defect wasn't checked systematically, but donors' levels deeper than 0.1 eV were 0.4 eV from measured ones on average, and anion vacancies' 0.6 eV; formation energies were 0.5 eV off for Schottky and Frenkel pairs, nearly all in halides, and a like calculation of neutral oxygen vacancies was 0.8 eV off."}, "notes": ["Charges from +4 to −2 were calculated, in a supercell of 48 atoms whose images lie 12.1 Å apart. There, at one mean-value k-point, away from Γ, VASP relaxed 27 defect structures with PBEsol, and then, with r²SCAN+rVV10, the best at each charge that the defect held. A relaxation stops, often at its first step in the second functional, once it is predicted to gain under 4 meV more in the first or 8 meV in the second, and that gain is counted. One that runs out of steps may have up to 50 meV left. The size correction (after Kumagai and Oba) uses a static permittivity of 9.1 to 9.2 by axis. Of two sites it is on the one that is lowest at a charge of +4, by 0.01 eV in PBEsol. Its other charges were started only there, and on another site its levels may differ.", "The remaining notes are on the crystal's structure and ground state.", "The gap in r²SCAN+rVV10 is typically 20 to 30% too narrow, by our tests.", "With spin–orbit coupling a gap in r²SCAN+rVV10 is usually too narrow, so it needn't be nearer the real one than the gap without."], "caution": "Some of these results are doubtful; see the notes after them.", "structure": {"cell": {"a": 7.946, "b": 13.766, "c": 7.953, "beta": 109.47}, "sites": [["Mg", "4a", 0, 0.0829, 0], ["Cd", "4a", 0.0007, 0.2493, 0.5018], ["Cd", "4a", 0.0013, 0.4166, 0.0012], ["Te", "4a", 0.3715, 0.0836, 0.1244], ["Te", "4a", 0.3776, 0.2522, 0.6251], ["Te", "4a", 0.3784, 0.4189, 0.1291]], "relaxed_in": "r²SCAN+rVV10", "starting_structure": "a calculated one from the Alexandria database"}, "values": {"host_band_gap_eV": 2.15, "stable_charges": [2, 1, 0, -1, -2], "transition_levels": [{"charges": "+2/+1", "above_valence_band_eV": 0.23, "below_conduction_band_eV": 1.92}, {"charges": "+1/0", "above_valence_band_eV": 0.65, "below_conduction_band_eV": 1.5}, {"charges": "0/-1", "above_valence_band_eV": 1.46, "below_conduction_band_eV": 0.69}, {"charges": "-1/-2", "above_valence_band_eV": 1.54, "below_conduction_band_eV": 0.61}], "formation_energy_with_fermi_level_at_valence_band_top_eV": {"+2": 0.88, "+1": 1.11, "0": 1.76, "-1": 3.21, "-2": 4.75}, "formation_energy_with_fermi_level_in_mid_gap_eV": 1.76, "growth_for_these_energies": {"favours_the_defect": "most", "chemical_potentials_from_elements_at_0_K_eV": {"Te": -0.09, "Cd": -0.94}, "in_equilibrium_with": ["solid CdTe from the Materials Project", "solid MgTe from the Materials Project", "solid MgTe₂ from the Materials Project"]}, "opposite_growth": {"chemical_potentials_from_elements_at_0_K_eV": {"Te": -1.03, "Cd": 0.0}, "in_equilibrium_with": ["elemental Cd", "solid CdTe from the Materials Project"], "adds_to_formation_energy_eV": 1.89}, "unpaired_electrons": {"+2": 0, "+1": 1, "0": 0, "-1": 1, "-2": 0}, "capture_of_a_carrier": {"charge_before": -1, "captures": "hole", "zero_phonon_line_eV": 1.46, "relaxation_energy_eV": 0.65, "mean_phonon_energy_meV": null, "huang_rhys_factor": null, "classical_barrier_to_nonradiative_capture_eV": null, "emission_peak_if_radiative_eV": 0.81, "emission_width_at_300_K_eV": 0.43}}, "ground_state": {"method": "r²SCAN+rVV10", "program": "our DFT code", "energy_above_hull_meV_per_atom": 2, "magnetic_order": "none"}, "notes_on_the_results": {"notes": ["Aligned by the mean electrostatic potential, HSE06's valence-band top lies 0.24 eV below r²SCAN+rVV10's, and its conduction-band bottom 0.13 eV above r²SCAN+rVV10's, whose gap is 1.78 eV with the supercell's settings. These values leave out spin–orbit coupling, which narrows the ground state's gap by 0.26 eV. Unless it is said below, a deep level stays put while those edges move, so its depth changes by that edge's shift.", "At a charge of +2, it has 4 Te at 2.94 to 3.00 Å, where Cd had 4 Te at 2.83 Å. At a charge of +1, with one unpaired electron and 86% of the atoms' spin on two Te, it has 4 Te at 2.93 to 3.38 Å, where Cd had 4 Te at 2.83 Å, and lies 0.7 Å off the site. At a charge of 0, it has 3 Te at 2.93 to 2.98 Å, where Cd had 4 Te at 2.83 Å (of which 1 Te is now 3.75 Å away), and lies 1.1 Å off the site. At a charge of −1, with one unpaired electron and 55% of the atoms' spin on one Te, it has 3 Te at 2.83 to 3.32 Å and 1 Mg at 2.98 Å, where Cd had 4 Te at 2.83 Å (of which 1 Te is now 3.84 Å away), and lies 1.4 Å off the site, and one Te atom has moved 1.1 Å away from the defect's site. At a charge of −2, it has 2 Te at 2.83 to 3.16 Å and 2 Mg at 2.89 to 2.92 Å, where Cd had 4 Te at 2.83 Å (of which 2 Te are now 3.86 to 3.92 Å away), and lies 1.8 Å off the site, and one Te atom has moved 1.4 Å away from the defect's site.", "These energies put the crystal 2 meV per atom above its competing phases of other formulas, which is within the functional's error, so it is taken as level with them, which narrows the chemical potentials' range or fixes them.", "At a charge of −1 the defect can capture a hole from the valence-band top, which frees 1.46 eV. The atoms then rearrange, by 33.3 amu^½ Å in mass-weighted distance, and give 0.65 eV to phonons, so the emission peaks at 0.81 eV. Of that relaxation, 0.07 eV is the correction for the cell's size, mostly for the ions' polarisation beyond it. The motion and its forces are only those within the cell. An atom moves by 1.5 Å or more, so that distance is too long if a like site lies nearer. By the forces that set off that motion, the phonons' mean energy is 11 meV, and so the Huang–Rhys factor is 58. That makes the band 0.20 eV wide at half its height in the cold, and 0.43 eV at 300 K. The two states' parabolas cross 0.25 eV up, which is the classical barrier to capture without light. Any error in HSE06's gap passes into these energies. One pair of parabolas doesn't describe so long a move, so the phonons' energy, the Huang–Rhys factor and the barrier can't be trusted. In our tests in GaN, this method's emission peaks were 0.15 to 0.9 eV too low.", "That near the valence-band top, and at so high a charge, (+2/+1) may not lie in the gap at all, given the error of the correction for the cell's size.", "The level (+2/+1) lies inside r²SCAN's own valence band, and would leave the gap if it moved with that edge to HSE06's. The charge −1 is stable by only 0.04 eV, which is within this method's error, so it may not be stable at all. Only the nearest neighbours are listed, so longer bonds may be left out."]}, "run_times": {"this_property": ["Our DFT code, r²SCAN single point, 2 runs (12 atoms): 16 s (3×3×3 k-mesh) and 43 s (96 k-points) on 4 vCPUs (Intel Xeon 6975P-C).", "Our DFT code, r²SCAN single point with band energies, 3 runs (12 atoms): from 18 s (3×3×3 k-mesh, bands at 5 k-points) to 40 s (3×3×3 k-mesh, bands at 80 k-points) on 4 vCPUs, summing to 88 s.", "Our DFT code, HSE06 single point (12 atoms, 3×3×3 k-mesh): 2.4 min on 16 vCPUs (AMD EPYC).", "Our DFT code, r²SCAN DFPT Γ-point phonons, permittivity and Born charges with their ground state (12 atoms, 36 k-points, 180-point k-mesh for the density and further k-points of its own for the field's response): 11 s on one H100 GPU.", "pydefect, finite-size charge corrections, 27 runs: 2 to 3 s each on 4 vCPUs (AMD EPYC), summing to 69 s.", "Its runs, timed or not, include those on the perfect crystal, and any on an element, but not those behind its hull of competing phases."]}}